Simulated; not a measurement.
{"formula": "Hf3SiO8", "space_group": "I-42m", "property": "point defect", "of": {"defect": "interstitial H"}, "method": {"name": "HSE06 supercell at one k-point, with the atoms held where r²SCAN left them after a search in PBEsol, and corrected for its size", "program": "VASP 6.6.1, with our DFT code for the band gap and the permittivities, and pydefect 0.10.1 for the correction", "known_error": "Hydrogen's levels were 0.09 eV from measured ones on average in eight semiconductors, though in wide gaps it came out deep where a shallow state is also seen."}, "notes": ["Charges from +1 to −1 were calculated, in a supercell of 96 atoms whose images lie 9.9 Å apart. There, at one mean-value k-point, away from Γ, VASP relaxed twelve defect structures with PBEsol, and then, with r²SCAN, the best at each charge that the defect held. A relaxation stops, often at its first step in the second functional, once it is predicted to gain under 4 meV more in the first or 8 meV in the second, and that gain is counted. One that runs out of steps may have up to 50 meV left. The size correction (after Kumagai and Oba) uses a static permittivity of 15 to 22 by axis.", "VASP then ran HSE06 on four of the defect's structures and on the perfect cell, with the atoms held. Those are the states that were stable in r²SCAN or might become so, and the hybrid hasn't tested any other charge. The valence-band top is the perfect cell's highest level, moved by r²SCAN's step from its k-point to the true top, and the gap of 6.3 eV is HSE06's by our DFT code. These values leave out spin–orbit coupling, which hardly changes the ground state's gap.", "Only its likeliest places were calculated, so a lower one may have been missed. Only the nearest neighbours are listed, so longer bonds may be left out.", "The remaining notes are on the crystal's structure and ground state.", "The gap in r²SCAN is typically 20 to 30% too narrow, by our tests."], "caution": "Some of these results are doubtful; see the notes after them.", "values": {"host_band_gap_eV": 6.32, "stable_charges": [1, -1], "transition_levels": [{"charges": "+1/-1", "above_valence_band_eV": 4.25, "below_conduction_band_eV": 2.07}]}, "structure": {"cell": {"a": 4.934, "c": 10.405}, "sites": [["Hf", "2a", 0, 0, 0], ["Hf", "4d", 0, 0.5, 0.25], ["Si", "2b", 0, 0, 0.5], ["O", "8i", 0.19, 0.19, 0.1614], ["O", "8i", 0.2026, 0.2026, 0.4162]], "relaxed_in": "r²SCAN", "starting_structure": "an ordered model of a disordered alloy, made by putting other elements into a structure from the Materials Project or the Crystallography Open Database and relaxing it with the learned potential PET-OMat"}, "ground_state": {"method": "r²SCAN", "program": "our DFT code", "energy_above_hull_meV_per_atom": 58, "magnetic_order": "none"}, "notes_on_the_results": {"notes": ["As the Fermi level rises through the gap, the defect's charge goes from +1 to −1. (+1/−1) lies 4.25 eV above the valence-band top and 2.07 eV below the conduction-band bottom. It takes more than one electron at once (negative U), and there the charge 0 lies 1.54 eV higher.", "Counting from the valence-band top, the study from r²SCAN's energies, in the same gap, has (+1/−1) at 4.19 eV.", "At a charge of +1, it has 1 O at 1.01 Å. At a charge of −1, it has 2 Hf at 1.83 Å and 5 O at 2.06 to 2.20 Å.", "HSE06 often makes so wide a gap too narrow, by a few tenths of an eV or, in the widest, by over 2 eV, so levels may lie further from one edge or both than is given, and one just inside the true gap may be missed."]}, "run_times": {"this_property": ["Our DFT code, HSE06 single point with band energies (12 atoms, 75 k-points, bands at 5 k-points): 48 s on 16 vCPUs (AMD EPYC).", "Our DFT code, r²SCAN single point with band energies (12 atoms, 147 k-points, bands at 4 k-points): 10 s on 4 vCPUs (AMD EPYC).", "Our DFT code, r²SCAN DFPT Γ-point phonons, permittivity and Born charges with their ground state (12 atoms, 75 k-points, further k-points of its own for the field's response): 17 s on 16 vCPUs (AMD EPYC).", "pydefect, finite-size charge corrections, 22 runs: 2 to 3 s each on 4 vCPUs, summing to 50 s.", "Its runs, timed or not, include those on the perfect crystal, and the semilocal search for the defect's structures."]}}